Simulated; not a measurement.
{"formula": "BaCaMgSbAs", "space_group": "Cmc2_1", "property": "Pockels effect", "method": {"name": "r²SCAN perturbation theory for χ⁽²⁾, the Raman tensors and the Born charges, and r²SCAN+rVV10 finite displacements for the vibrations at Γ, in a clamped cell at 0 K and at low optical frequency", "program": "The DFT code, with our own scripts for combining those by Veithen, Gonze and Ghosez's formula", "known_error": "In our tests on three crystals whose gaps in r²SCAN are under 1.5 eV, CdSe's r was 0.9 times the measured one, GaAs's 1.4 times, and CuCl's had the wrong sign."}, "notes": ["r is in Voigt's notation, with x, y and z along a, b and c. Symmetry gives the entries that aren't listed, and all change sign in the inverted crystal.", "Each largest value is over all polarisations of the light and directions of the field. The field's sense, which isn't given, is the one that makes r positive, and its parts' signs follow that.", "A field E changes the refractive index n by −n³rE/2.", "The values leave out spin–orbit coupling.", "The remaining notes are on the crystal's structure and ground state.", "Without spin–orbit coupling, a narrow gap in r²SCAN+rVV10 of a compound of Sb, Te, Hg or Tl can be too wide as well as too narrow."], "values": {"largest_r_pm_per_V": 2.24, "largest_n3r_pm_per_V": 53.2, "largest_n3r_over_the_permittivity_along_the_field_pm_per_V": 3.34, "of_the_largest_r": {"light_polarised": "along c", "field": "along c", "electrons_part_pm_per_V": 0.86, "ions_part_pm_per_V": 1.38, "clamped_permittivity_along_the_field": 15.9, "vibrations_that_give_most": [{"frequency_cm-1": 159, "part_pm_per_V": 1.65, "kinetic_energy": "65% on Ca and 18% on As"}, {"frequency_cm-1": 196, "part_pm_per_V": 0.4, "kinetic_energy": "69% on Mg and 22% on As"}, {"frequency_cm-1": 104, "part_pm_per_V": -0.34, "kinetic_energy": "52% on Sb and 37% on Ba"}]}, "r_pm_per_V": {"r33": 2.24, "r51": 0.98, "r13": 0.72, "r42": -0.41, "r23": -0.21}, "electrons_parts_pm_per_V": {"r33": 0.86, "r51": 0.88, "r13": 0.84, "r42": 0.04, "r23": 0.04}, "ions_parts_pm_per_V": {"r33": 1.38, "r51": 0.1, "r13": -0.12, "r42": -0.45, "r23": -0.25}, "refractive_indices_for_light_polarised": {"along a": 2.938, "along b": 2.944, "along c": 2.874}}, "structure": {"cell": {"a": 4.596, "b": 18.399, "c": 7.204}, "sites": [["Ba", "4a", 0, 0.1913, 0], ["Ca", "4a", 0, 0.0203, 0.2775], ["Mg", "4a", 0, 0.4113, 0.117], ["Sb", "4a", 0, 0.1648, 0.511], ["As", "4a", 0, 0.4478, 0.4893]], "relaxed_in": "r²SCAN+rVV10", "starting_structure": "a calculated one from the Open Quantum Materials Database"}, "ground_state": {"method": "r²SCAN+rVV10", "program": "dft", "energy_above_hull_meV_per_atom": 8, "magnetic_order": "none"}, "notes_on_the_results": {"notes": ["The electrons' response keeps r²SCAN's own gap, which is about 0.9 eV on its k-mesh, though a mesh can miss the band edges. The cell is clamped, as above its acoustic resonances, so the part that a piezoelectric strain adds is left out.", "The product n³r is largest for about the same light and field as r.", "The ratio of n³r to the clamped permittivity along the field is largest for about the same light and field as r."]}, "run_times": {"this_property": ["r²SCAN DFPT Raman tensors and χ⁽²⁾ with their ground state (10 atoms, 36 k-points, 288-point k-mesh for the density and further k-points of its own for the field's response): 3.8 min on 16 vCPUs (AMD EPYC).", "r²SCAN+rVV10 finite-difference Γ-point phonons with their ground state (10 atoms, 120 k-points): 4.5 min on 16 vCPUs (AMD EPYC).", "r²SCAN DFPT permittivity and Born charges with their ground state (10 atoms, 120 k-points, 360-point k-mesh for the density and further k-points of its own for the field's response): 75 s on 16 vCPUs (AMD EPYC).", "Together these used 2.5 vCPU-hours."]}}